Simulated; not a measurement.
{"formula": "Ca2CrVO6", "space_group": "P2_1/c", "property": "Bader charges", "method": {"name": "r²SCAN+U (U = 1 eV on Cr and 1 eV on V), with Bader's analysis of the density", "program": "our DFT code", "known_error": "In our tests on over 100 crystals, our DFT code's and VASP's mean charges of an element differed by 0.01 e in the median, and by about 0.3 e at most, in perchlorates, where our DFT code's match a calculation with all the electrons."}, "notes": ["A Bader charge is not an oxidation state: in a salt it's usually smaller, and in an alloy it also counts how the atoms share the space.", "Our own script averages the atoms' charges, and gives any maximum of the density on a bond between two like atoms of a non-metal or metalloid to those atoms.", "The remaining notes are on the crystal's structure and ground state.", "In our tests on oxides, the gap in r²SCAN with a U missed measured ones by 0.5 eV on average, and was about as often too wide as too narrow.", "r²SCAN+U can choose the wrong magnetic order, or give one to a crystal that really has none."], "structure": {"cell": {"a": 5.29, "b": 5.354, "c": 9.18, "beta": 125.14}, "sites": [["Ca", "4e", 0.2569, 0.0397, 0.7495], ["Cr", "2a", 0, 0, 0], ["V", "2d", 0.5, 0, 0.5], ["O", "4e", 0.1872, 0.014, 0.2559], ["O", "4e", 0.2522, 0.7057, 0.0352], ["O", "4e", 0.332, 0.2174, 0.0364]], "relaxed_in": "r²SCAN+U (U = 1 eV on Cr and 1 eV on V)", "starting_structure": "a calculated one from the Alexandria database"}, "values": {"mean_charges_e": {"Ca": 1.61, "Cr": 1.91, "V": 2.38, "O": -1.25}, "mean_basin_volumes_Å3": {"Ca": 11.0, "Cr": 7.3, "V": 6.1, "O": 11.8}}, "ground_state": {"method": "r²SCAN+U", "program": "our DFT code", "energy_above_hull_meV_per_atom": 41, "magnetic_order": "antiferromagnetic"}, "run_times": {"this_property": ["Our DFT code, r²SCAN+U single point with Bader charges (20 atoms, 200 k-points, spin-polarised): 65 s on 16 vCPUs (AMD EPYC)."]}}